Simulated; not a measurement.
{"formula": "ZrTaVO6", "space_group": "P4_2nm", "property": "a calculation that gave no result", "of": {"calculation": "magnetocrystalline anisotropy", "settings": {"functional": "r2SCAN", "self-consistent": false}}, "method": {"name": "magnetocrystalline anisotropy, for the crystal as relaxed in r²SCAN+U (U = 1 eV on V)", "program": "dft"}, "notes": ["The remaining notes are on the crystal's structure and ground state.", "In our tests on oxides, the gap in r²SCAN with a U missed measured ones by 0.5 eV on average, and was about as often too wide as too narrow.", "r²SCAN+U can choose the wrong magnetic order, or give one to a crystal that really has none."], "caution": "The crystal's structure or ground state is in some doubt; see the notes after the results.", "structure": {"cell": {"a": 4.743, "c": 9.355}, "sites": [["Zr", "2a", 0, 0, 0], ["Ta", "2a", 0, 0, 0.3367], ["V", "2a", 0, 0, 0.67], ["O", "4c", 0.1898, 0.1898, 0.4998], ["O", "4c", 0.1983, 0.1983, 0.1783], ["O", "4c", 0.2034, 0.2034, 0.8324]], "relaxed_in": "r²SCAN+U (U = 1 eV on V)", "starting_structure": "a calculated one from the Alexandria database"}, "ground_state": {"method": "r²SCAN+U", "program": "dft", "energy_above_hull_meV_per_atom": 35, "magnetic_order": "antiferromagnetic", "kind_of_order_is_decided_in_this_method": false}, "notes_on_the_results": {"notes": ["The anisotropy is not settled, since the spins' response to spin–orbit coupling comes out unstable. An unstable response may be the method's fault, or the calculated collinear order may be no minimum.", "The remaining notes are on the crystal's structure and ground state.", "The magnetic order is undecided, since the lowest states are too close to rank with confidence.", "The gap depends on the order: in r²SCAN+U and on the same k-points, another state, with a net moment of 2.0 μB per formula unit, has a gap that is 0.09 eV narrower."]}, "run_times": {"this_calculation": ["r²SCAN single point with force-theorem magnetic anisotropy, stopped by an error, 3 runs (36 atoms, 45 k-points, spin-polarised): 2.5 to 4.6 min each on 16 vCPUs (AMD EPYC), summing to 11 min."]}}